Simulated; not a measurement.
{"formula": "Y2Cu4GaGe3", "space_group": "P-4m2", "property": "Bader charges", "method": {"name": "r²SCAN, with Bader's analysis of the density", "program": "our DFT code", "known_error": "In our tests on over 100 crystals, our DFT code's and VASP's mean charges of an element differed by 0.01 e in the median, and by about 0.3 e at most, in perchlorates, where our DFT code's match a calculation with all the electrons."}, "notes": ["Sites are numbered by element in the order of the structure's list, and are given only where an element's atoms differ by 0.05 e or more.", "A Bader charge is not an oxidation state: in a salt it's usually smaller, and in an alloy it also counts how the atoms share the space.", "Our own script averages the atoms' charges, and gives any maximum of the density on a bond between two like atoms of a non-metal or metalloid to those atoms.", "Electrons between the atoms, as in an electride, count as an atom's unless the density has a maximum there."], "structure": {"cell": {"a": 4.036, "c": 10.216}, "sites": [["Y", "2g", 0, 0.5, 0.2438], ["Cu", "1a", 0, 0, 0], ["Cu", "1b", 0.5, 0.5, 0], ["Cu", "2g", 0, 0.5, 0.6364], ["Ga", "1c", 0.5, 0.5, 0.5], ["Ge", "1d", 0, 0, 0.5], ["Ge", "2g", 0, 0.5, 0.8665]], "relaxed_in": "r²SCAN", "starting_structure": "a calculated one from the Alexandria database"}, "values": {"mean_charges_e": {"Y": 1.73, "Cu": -0.38, "Ga": -0.03, "Ge": -0.64}, "charges_of_unlike_sites_e": {"Cu1": -0.21, "Cu2": -0.21, "Cu3": -0.55, "Ge1": -0.44, "Ge2": -0.73}, "mean_basin_volumes_Å3": {"Y": 15.6, "Cu": 14.9, "Ga": 16.5, "Ge": 19.6}}, "ground_state": {"method": "r²SCAN", "program": "our DFT code", "energy_above_hull_meV_per_atom": 15, "magnetic_order": "none"}, "run_times": {"this_property": ["Our DFT code, r²SCAN single point with Bader charges (10 atoms, 576 k-points): 58 s on 4 vCPUs (AMD EPYC)."]}}